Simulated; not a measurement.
{"formula": "Rb4Na2BiP", "space_group": "P-6m2", "property": "spin–orbit splittings at the band edges", "method": {"name": "r²SCAN with spin–orbit coupling", "program": "dft", "known_error": "In our tests on 11 semiconductors with no atom heavier than tellurium, r²SCAN's split-off energies were typically 5% under the measured ones (in Carrier and Wei, arXiv:cond-mat/0403409), while its gaps are usually too narrow, and its spin splittings have had only one test against measurement (Sakano et al., arXiv:1205.3005)."}, "notes": ["The bands, and so the gap, were made self-consistent with spin–orbit coupling, with no atom moved.", "The remaining notes are on the crystal's structure and ground state.", "Without spin–orbit coupling, the gap in r²SCAN+rVV10 of a compound of Pb, Bi or Po can be far wider than the real one, as it is in PbTe and Bi₂Te₃.", "With spin–orbit coupling a gap in r²SCAN+rVV10 is usually too narrow, so it needn't be nearer the real one than the gap without."], "structure": {"cell": {"a": 5.545, "c": 11.322}, "sites": [["Rb", "2g", 0, 0, 0.3456], ["Rb", "2h", "1/3", "2/3", 0.1764], ["Na", "1e", "2/3", "1/3", 0], ["Na", "1f", "2/3", "1/3", 0.5], ["Bi", "1a", 0, 0, 0], ["P", "1d", "1/3", "2/3", 0.5]], "relaxed_in": "r²SCAN+rVV10", "starting_structure": "a calculated one from the Open Quantum Materials Database"}, "values": {"r²SCAN_gap_without_the_coupling_eV": 0.36, "r²SCAN_gap_with_the_coupling_eV": 0.0}, "ground_state": {"method": "r²SCAN+rVV10", "program": "dft", "energy_above_hull_meV_per_atom": 30, "magnetic_order": "none"}, "notes_on_the_results": {"notes": ["With the coupling any gap is under 0.05 eV in this functional, so there are no band edges to tell of."]}, "run_times": {"this_property": ["r²SCAN single point, 2 runs (8 atoms): 9 s (32 k-points) and 22 s (196 k-points) on 4 vCPUs (Intel Xeon).", "r²SCAN single point with band energies, 2 runs (8 atoms, 108 k-points): 12 s (bands at 3 k-points) and 29 s (bands at 60 k-points) on 4 vCPUs (Intel Xeon).", "r²SCAN+SOC single point with band energies (8 atoms, 75 k-points, with a search for the band edges over many further k-points): 65 s on 16 vCPUs (Intel Xeon).", "Together these used 22 vCPU-minutes."]}}